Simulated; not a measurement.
{"formula": "Ge3Sb2O9", "space_group": "P6_3/m", "property": "point defect", "of": {"defect": "Sn on Sb's site"}, "method": {"name": "r²SCAN+rVV10 supercell at one k-point, searched from several starting structures in PBEsol, relaxed in VASP, given its energies by single points in our DFT code, corrected for its size, and set against HSE06's band edges", "program": "VASP 6.6.1 for the supercells' structures, with our DFT code for their energies, our DFT code for the band edges and the permittivity, and pydefect 0.10.1 for the correction", "known_error": "Twenty donors' levels were 0.15 eV from measured ones on average, but the seven deeper than 0.1 eV were 0.4 off and the worst 1.4; formation energies were 0.5 eV off for Schottky and Frenkel pairs, nearly all in halides, and a like calculation of neutral oxygen vacancies was 0.8 eV off. All those tests but the oxygen vacancies' had VASP's energies for the supercells, and not our DFT code's. The cells weren't relaxed again in our DFT code, which would usually change the energies only slightly. A capture's relaxation and emission peak are more sensitive to that."}, "notes": ["Charges from +1 to −1 were calculated, in a supercell of 84 atoms whose images lie 9.5 Å apart. There, at one mean-value k-point, away from Γ, VASP relaxed eight defect structures with PBEsol, and then, with r²SCAN+rVV10, the best at each charge that the defect held. A relaxation stops, often at its first step in the second functional, once it is predicted to gain under 4 meV more in the first or 8 meV in the second, and that gain is counted. One that runs out of steps may have up to 50 meV left. The size correction (after Kumagai and Oba) uses a static permittivity of 6.8 to 9.0 by axis.", "The remaining notes are on the crystal's structure and ground state.", "The gap in r²SCAN+rVV10 is typically 20 to 30% too narrow, by our tests."], "caution": "Some of these results are doubtful; see the notes after them.", "structure": {"cell": {"a": 7.061, "c": 9.54}, "sites": [["Ge", "6h", 0.0815, 0.29, 0.25], ["Sb", "4f", "1/3", "2/3", 0.5184], ["O", "6h", 0.2649, 0.1917, 0.25], ["O", "12i", 0.0976, 0.433, 0.0985]], "relaxed_in": "r²SCAN+rVV10", "starting_structure": "a measured one from the Crystallography Open Database"}, "values": {"host_band_gap_eV": 4.47, "stable_charges": [1, 0, -1], "transition_levels": [{"charges": "+1/0", "above_valence_band_eV": 1.0, "below_conduction_band_eV": 3.47}, {"charges": "0/-1", "above_valence_band_eV": 1.69, "below_conduction_band_eV": 2.78}], "formation_energy_with_fermi_level_at_valence_band_top_eV": {"+1": 0.95, "0": 1.95, "-1": 3.64}, "formation_energy_with_fermi_level_in_mid_gap_eV": 1.4, "growth_for_these_energies": {"favours_the_defect": "most", "chemical_potentials_from_elements_at_0_K_eV": {"Sn": -1.03, "Sb": 0.0}, "in_equilibrium_with": ["the phases into which the crystal would decompose, in its place", "elemental Sb", "solid Sb₂O₃ from the Materials Project", "solid SnO₂ from the Materials Project"]}, "unpaired_electrons": {"+1": 0, "0": 1, "-1": 0}, "capture_of_a_carrier": {"charge_before": 0, "captures": "electron", "zero_phonon_line_eV": 2.78, "relaxation_energy_eV": 1.03, "mean_phonon_energy_meV": 54, "huang_rhys_factor": null, "classical_barrier_to_nonradiative_capture_eV": 0.74, "emission_peak_if_radiative_eV": 1.75, "emission_width_at_300_K_eV": 0.63}}, "ground_state": {"method": "r²SCAN+rVV10", "program": "our DFT code", "energy_above_hull_meV_per_atom": 54, "magnetic_order": "none"}, "notes_on_the_results": {"notes": ["Aligned by the mean electrostatic potential, HSE06's valence-band top lies 0.50 eV below r²SCAN+rVV10's, and its conduction-band bottom 0.37 eV above r²SCAN+rVV10's, whose gap is 3.60 eV with the supercell's settings. These values leave out spin–orbit coupling, which narrows the ground state's gap by 0.02 eV. Unless it is said below, a deep level stays put while those edges move, so its depth changes by that edge's shift.", "The formation energies and levels are from single points in our DFT code with r²SCAN+rVV10, at the same k-point, on the structures that VASP relaxed: the perfect cell's and the defect's at charges of +1, 0 and −1. The elements' energies are our DFT code's too, as the chemical potentials are. The structures, the spins, the orbitals that decide which states count and the relaxation that follows a capture are VASP's. So are r²SCAN's own gap and band edges above, and the energy by which the perfect crystal traps a carrier, which therefore compares only roughly with the energies here.", "At a charge of −1, it has 3 O at 2.16 Å, where Sb had 3 O at 2.00 Å. At a charge of 0, with one unpaired electron and 51% of the atoms' spin on one Sn, it has 3 O at 2.07 Å, where Sb had 3 O at 2.00 Å. At a charge of +1, it has 6 O at 2.01 to 2.41 Å, where Sb had 3 O at 2.00 Å, and 8 O atoms have moved 0.5 to 0.7 Å off their sites.", "These energies put the crystal 54 meV per atom above its competing phases of other formulas, so it is taken as level with them, which narrows the chemical potentials' range or fixes them.", "At a charge of 0 the defect can capture an electron from the conduction-band bottom, which frees 2.78 eV. The atoms then move, by 9.9 amu^½ Å in mass-weighted distance, and give 1.03 eV to phonons, so the emission peaks at 1.75 eV. Of that relaxation, 0.28 eV is the correction for the cell's size, mostly for the ions' polarisation beyond it. The motion and its forces are only those within the cell. By the forces that set off that motion, the phonons' mean energy is 54 meV, and so the Huang–Rhys factor is 19. That makes the band 0.56 eV wide at half its height in the cold, and 0.63 eV at 300 K. The two states' parabolas cross 0.74 eV up, which is the classical barrier to capture without light. Any error in HSE06's gap passes into these energies. Stiff modes rule the phonons' mean energy, and far softer ones the atoms' motion, so that Huang–Rhys factor can't be trusted. The electron is taken from its band's edge, though by this method it first traps itself in this crystal, by 0.39 eV, which would lower the zero-phonon line by as much. In our tests in GaN, this method's emission peaks were 0.15 to 0.9 eV too low.", "At a charge of +1 at least one starting structure didn't settle, or rearranged the whole cell, and is left out.", "O₂ is taken as no richer than at 1000 K and 1 bar, and all else is at 0 K. With the Fermi level less than 0.84 eV below the conduction-band bottom its energy is below zero, so it would form until it had pushed the Fermi level back. No growth is in equilibrium with so unstable a crystal. Its own atoms' chemical potentials are on average 0.05 eV higher than those that are used, and one element's may be many times that, which would shift the formation energies, but not the levels.", "Only the nearest neighbours are listed, so longer bonds may be left out. HSE06 often makes so wide a gap too narrow, by a few tenths of an eV or, in the widest, by over 2 eV, so levels may lie further from one edge or both than is given, and one just inside the true gap may be missed. The edges' error also passes into the formation energies of charged states, and of those with a shallow or localised carrier."]}, "run_times": {"this_property": ["Our DFT code, r²SCAN single point (28 atoms, 48 k-points): 13 s on 4 vCPUs (AMD EPYC).", "Our DFT code, r²SCAN single point (28 atoms, 108 k-points): 10 s on 16 vCPUs (AMD EPYC).", "Our DFT code, r²SCAN single point with band energies, 3 runs (28 atoms, 48 k-points): from 8 s (bands at 14 k-points) to 14 s (bands at 39 k-points) on 16 vCPUs (AMD EPYC), summing to 31 s.", "Our DFT code, HSE06 single point with band energies (28 atoms, 18 k-points, bands at 1 k-point): 85 s on 16 vCPUs (Intel Xeon).", "Our DFT code, r²SCAN single point with band energies (28 atoms, 48 k-points, bands at 4 k-points): 11 s on 4 vCPUs (AMD EPYC).", "Our DFT code, r²SCAN DFPT Γ-point phonons, permittivity and Born charges with their ground state (28 atoms, 48 k-points, further k-points of its own for the field's response): 7 s on one H100 GPU.", "pydefect, finite-size charge corrections, 9 runs: 2 to 3 s each on 4 vCPUs (AMD EPYC), summing to 21 s.", "Our DFT code, r²SCAN+rVV10 single point, 4 runs (84 atoms, 1 k-point): from 25 s to 60 s (spin-polarised) on 4 vCPUs (Intel Xeon), summing to 2.6 min.", "Our DFT code, r²SCAN+rVV10 single point with band energies (28 atoms, 48 k-points, bands at 4 k-points): 22 s on 4 vCPUs (Intel Xeon).", "Its runs, timed or not, include those on the perfect crystal, and any on an element, but not those behind its hull of competing phases."]}}